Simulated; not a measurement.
{"formula": "Fr2ZnF5", "space_group": "P4/mmm", "property": "orbital make-up of the electronic states", "method": {"name": "r²SCAN, with Löwdin's projections of the states", "program": "our DFT code", "known_error": "In our tests on 61 crystals, our DFT code and VASP agreed within 0.05 eV on a centre and 1 point on a share nine times in ten, but another choice of orbitals often changes a share by 10 to 60% of itself, and typically moves a centre by 0.1 eV, or by 0.3 for an early metal's d and 0.7 for a metal's p."}, "notes": ["Our DFT code projects the states on free atoms' orbitals, made orthogonal by Löwdin's method, and our own script averages over energy, so counts and shares are approximate.", "A shell's centre is the mean energy of the middle 80% of its filled states, over all its element's atoms, and its marks are the means around their 10% and 90% points. Its count includes its share of the bonds, so a formally empty shell has one too.", "What a shell has below the lowest energy that is counted, as in the 2s bands of N, O and F, is left out, so its count can be short.", "In our tests against measurement (in arXiv:1505.05245 and arXiv:2007.11150), r²SCAN put the d states of Zn and Cd 1.6 to 3.2 eV too high.", "Energies are from the valence-band top, and states are counted down to −12 eV, or −17 for Zn 3d. A shell may have gaps between its marks, so its centre is a mean and needn't be a level. Weight in a distant band can pull a mark far out, and the centre too.", "The shares of the highest filled and the lowest empty state are means over any states that are degenerate with them. Those within 0.3 eV can differ, since a flatter band nearby can outweigh that state.", "The rest of the states lies in shells that aren't named, such as most elements' outer s, or in no orbital, as between the atoms. Most metals' empty p shells aren't projected on, so their neighbours' counts and shares take in part of that weight.", "The values leave out spin–orbit coupling.", "The remaining notes are on the crystal's structure and ground state.", "Nearly all the compounds of Fr from which the hull is built are copies of like elements' compounds, so a missing competing phase is likelier than usual.", "By the formula's charges, its anions' p bands have holes, which r²SCAN tends to spread too far. A real crystal would probably trap those, on single anions or between two, and so have a wider gap.", "r²SCAN can choose the wrong magnetic order, or give one to a crystal that really has none."], "caution": "The crystal's structure or ground state is in some doubt; see the notes after the results.", "structure": {"cell": {"a": 6.537, "c": 4.242}, "sites": [["Fr", "2e", 0, 0.5, 0.5], ["Zn", "1a", 0, 0, 0], ["F", "1b", 0, 0, 0.5], ["F", "4j", 0.2032, 0.2032, 0]], "relaxed_in": "r²SCAN", "starting_structure": "a guess, made by putting other elements into another crystal's structure, with its cell estimated from like compounds, by learned potentials and a fit to DFT's volumes"}, "values": {"filled_shells": {"Zn 3d": {"electrons_per_atom": 9.6, "centre_eV": -4.93, "lower_mark_eV": -5.8, "upper_mark_eV": -2.4}, "F 2p": {"electrons_per_atom": 5.7, "centre_eV": -1.81, "lower_mark_eV": -4.3, "upper_mark_eV": -0.6}}, "shares_within_0.3_eV_of_the_valence_band_top_percent": {"F 2p": 79, "Zn 3d": 19, "the rest": 2}, "shares_within_0.3_eV_of_the_conduction_band_bottom_percent": {"F 2p": 71, "Zn 3d": 27, "the rest": 2}, "shares_of_the_highest_filled_state_percent": {"F 2p": 78, "Zn 3d": 20, "the rest": 2}, "shares_of_the_lowest_empty_state_percent": {"F 2p": 71, "Zn 3d": 27, "the rest": 1}}, "ground_state": {"method": "r²SCAN", "program": "our DFT code", "energy_above_hull_meV_per_atom": 0, "magnetic_order": "antiferromagnetic", "kind_of_order_is_decided_in_this_method": false}, "notes_on_the_results": {"notes": ["The remaining notes are on the crystal's structure and ground state.", "The magnetic order is undecided, since the lowest states are too close to rank with confidence.", "The gap depends on the order: in r²SCAN and on the same k-points, another state, with a net moment of 1.0 μB per formula unit, has no gap."]}, "run_times": {"this_property": ["Our DFT code, r²SCAN single point with density of states (16 atoms, 5×5×5 k-mesh, 9×9×9 k-mesh for the density of states, spin-polarised): 1.7 min on 16 vCPUs (Intel Xeon)."]}}